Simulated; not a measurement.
{"formula": "Y2AlSn", "space_group": "Amm2", "property": "electric field gradients and quadrupole couplings", "method": {"name": "r²SCAN", "program": "dft", "known_error": "In our tests on 74 crystals, 83 quadrupole couplings of various elements lay typically 10% from the measured ones, and within 25% four times in five, though small ones can be far off."}, "notes": ["The gradients are for atoms at rest. Vzz is the tensor's principal value of largest size. A coupling is the size of eQVzz/h, for the isotope's tabulated quadrupole moment Q (Stone, IAEA, INDC(NDS)-0833, 2021). A site's number counts its element's sites in the structure's order.", "Spin–orbit coupling is left out, which can move the gradients at and beside Sn. In our tests it moved some heavy elements' by next to nothing, and Bi's in Bi₂Se₃ by over half."], "caution": "Some of these results are doubtful; see the notes after them.", "values": {"sites": {"Y1": {"Vzz_1e21_V_per_m2": -2.0, "asymmetry": 0.62}, "Y2": {"Vzz_1e21_V_per_m2": -2.06, "asymmetry": 0.27}, "Al": {"Vzz_1e21_V_per_m2": 1.33, "asymmetry": 0.98, "isotope": "27Al", "quadrupole_coupling_size_MHz": 4.71, "highest_NQR_line_MHz": 1.25}, "Sn": {"Vzz_1e21_V_per_m2": -6.78, "asymmetry": 0.16}}}, "structure": {"cell": {"a": 4.19, "b": 4.491, "c": 11.213}, "sites": [["Y", "2a", 0, 0, 0], ["Y", "2b", 0.5, 0, 0.2784], ["Al", "2a", 0, 0, 0.7237], ["Sn", "2b", 0.5, 0, 0.562]], "relaxed_in": "r²SCAN", "starting_structure": "a calculated one from the Open Quantum Materials Database"}, "ground_state": {"method": "r²SCAN", "program": "dft", "energy_above_hull_meV_per_atom": 54, "magnetic_order": "none"}, "notes_on_the_results": {"notes": ["By Löwdin's projections, Al's p orbital along the axis of Vzz holds 0.71 electrons, and the two across it 0.89 each on average. These counts move charge from anions to cations, so they compare only between sites with like neighbours, and to about 0.03 electron. In our tests an imbalance of under 0.2 electron followed the gradient poorly.", "At Y1, Y2 and Sn, a coarser mesh of k-points may change the gradient by up to a quarter, or by 0.04 × 10²¹ V/m² where it is small.", "Where the asymmetry is near 1, Vzz's sign and axis say little."]}, "run_times": {"this_property": ["r²SCAN single point with electric field gradients, 2 runs (4 atoms): 14 s (3,840 k-points) and 45 s (9,600 k-points) on 16 vCPUs (Intel Xeon).", "r²SCAN single point (4 atoms, 2,048 k-points): 79 s on 4 vCPUs (Intel Xeon).", "Together these used 21 vCPU-minutes."]}}